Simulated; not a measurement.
{"formula": "CmAt2", "space_group": "R3m", "property": "band gap", "method": {"name": "HSE06, without phonons or spin–orbit coupling, but for the values that name the coupling", "program": "dft", "known_error": "We have no test on such magnets, and in our tests on four magnetic dioxides of actinides HSE06 missed the measured gap by 0.3 eV on average."}, "notes": ["The least direct gap is taken within one spin.", "That is with the moments along c, and is only an estimate, since a magnet's band edges may be other states in the two methods.", "Coordinates of k are in the reciprocal axes of the conventional cell.", "The remaining notes are on the crystal's structure and ground state.", "Nearly all the compounds of At and Cm from which the hull is built are copies of like elements' compounds, so a missing competing phase is likelier than usual.", "Spin–orbit coupling, left out unless a result names it, is strong in At. In our r²SCAN tests it raised four astatides' formation energies by 0.2 eV per At atom, lowered KAtF₄'s by as much, and narrowed the astatides' gaps by up to 0.9 eV.", "r²SCAN+rVV10 can choose the wrong magnetic order, or give one to a crystal that really has none."], "caution": "The crystal's structure or ground state is in some doubt; see the notes after the results.", "values": {"band_gap_eV": 0.73, "gap_type": "between opposite spins", "valence_top_at": "zone-boundary point k = (0, 0, 1.5)", "conduction_bottom_at": "Γ", "least_direct_gap_eV": 1.6, "least_direct_gap_at": "zone-boundary point k = (0, 0, 1.5)", "band_gap_with_spin_orbit_eV": 0.63}, "structure": {"cell": {"a": 4.175, "c": 23.573}, "sites": [["Cm", "3a", 0, 0, 0], ["At", "3a", 0, 0, 0.2409], ["At", "3a", 0, 0, 0.4259]], "relaxed_in": "r²SCAN+rVV10", "starting_structure": "a guess, made by putting other elements into another crystal's structure, with its cell estimated from like compounds, by learned potentials and a fit to DFT's volumes"}, "ground_state": {"method": "r²SCAN+rVV10", "program": "dft", "energy_above_hull_meV_per_atom": 0, "band_gap_eV": 0.36, "band_gap_with_spin_orbit_eV": 0.26, "magnetic_order": "ferromagnetic", "kind_of_order_is_decided_in_this_method": false}, "notes_on_the_results": {"notes": ["The valence top is in the majority spin, and the conduction bottom in the other.", "The gap with spin–orbit coupling is HSE06's, less the 0.10 eV that the coupling takes from the gap in r²SCAN+rVV10 on this structure.", "The coupling changes the ground state's gap by at most a third, and on average narrows its direct gaps by under a third of the least one, so the bands are taken not to be inverted by it.", "The remaining notes are on the crystal's structure and ground state.", "The magnetic order is undecided, since the lowest states are too close to rank with confidence.", "The gap depends on the order: in r²SCAN+rVV10 and on the same k-points, another state, with opposed spins and no net moment, has a gap that is 0.24 eV wider."]}, "run_times": {"this_property": ["HSE06 single point with band energies, 2 runs (3 atoms, 64 k-points, bands at 7 k-points, spin-polarised): 67 s to 1.8 min each on 16 vCPUs (Intel Xeon).", "PBEsol+U single point, 2 runs (3 atoms, 25 k-points, spin-polarised): 5 to 17 s each on 4 vCPUs (Intel Xeon).", "PBEsol+U search for the lowest filling of the orbitals (3 atoms, 25 k-points, spin-polarised, light settings): 4 s on 4 vCPUs (Intel Xeon).", "Together these used 48 vCPU-minutes."]}}